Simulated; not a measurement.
{"formula": "VSi2", "space_group": "Fddd", "property": "orbital make-up of the electronic states", "method": {"name": "r²SCAN, with Löwdin's projections of the states", "program": "our DFT code", "known_error": "In our tests on 61 crystals, our DFT code and VASP agreed within 0.05 eV on a centre and 1 point on a share nine times in ten, but another choice of orbitals often changes a share by 10 to 60% of itself, and typically moves a centre by 0.1 eV, or by 0.3 for an early metal's d and 0.7 for a metal's p."}, "notes": ["Our DFT code projects the states on free atoms' orbitals, made orthogonal by Löwdin's method, and our own script averages over energy, so counts and shares are approximate.", "A shell's centre is the mean energy of the middle 80% of its filled states, over all its element's atoms, and its marks are the means around their 10% and 90% points. Its count includes its share of the bonds, so a formally empty shell has one too.", "Energies are from the Fermi level, and states are counted down to −17 eV. A shell may have gaps between its marks, so its centre is a mean and needn't be a level. Weight in a distant band can pull a mark far out, and the centre too.", "Densities of states are of both spins, and are converged to about 5%, except beside narrow peaks and in dips. Those at the Fermi level are averaged over about 0.1 eV, so beside a steep edge they take in its tail.", "The rest of the states lies in shells that aren't named, such as most elements' outer s, or in no orbital, as between the atoms. Most metals' empty p shells aren't projected on, so their neighbours' counts and shares take in part of that weight."], "caution": "The crystal's structure or ground state is in some doubt; see the notes after the results.", "structure": {"origin_choice": 2, "cell": {"a": 4.507, "b": 7.959, "c": 8.366}, "sites": [["V", "8a", 0.125, 0.125, 0.125], ["Si", "16f", 0.125, 0.4647, 0.125]], "relaxed_in": "r²SCAN", "starting_structure": "a calculated one from the Alexandria database"}, "values": {"filled_shells": {"V 3d": {"electrons_per_atom": 4.3, "centre_eV": -2.22, "lower_mark_eV": -5.8, "upper_mark_eV": -0.5}, "Si 3p": {"electrons_per_atom": 2.8, "centre_eV": -4.98, "lower_mark_eV": -10.4, "upper_mark_eV": -1.8}}, "states_at_the_fermi_level_per_eV_per_atom": 0.43, "mean_states_per_eV_per_atom_in_ranges_from_the_fermi_level": {"−1.5 to 0 eV": 0.4, "−0.3 to 0 eV": 0.43, "0 to 0.3 eV": 0.42, "0 to 1.5 eV": 0.38}, "shares_at_the_fermi_level_percent": {"V 3d": 80, "Si 3p": 13, "the rest": 7}, "states_at_the_fermi_level_per_eV_per_atom_of_its_element": {"V 3d": 1.02, "Si 3p": 0.083}}, "ground_state": {"method": "r²SCAN", "program": "our DFT code", "energy_above_hull_meV_per_atom": 25, "magnetic_order": "none"}, "notes_on_the_results": {"notes": ["Within 1.5 eV of the Fermi level the density of states, per eV and atom and averaged over about 0.1 eV, is highest (0.71) at the upper end of that range. Within 1.5 eV of the Fermi level it is lowest (0.12) at +0.80 eV.", "The remaining notes are on the crystal's structure and ground state.", "The crystal lies 25 meV per atom above another structure of this formula, a measured one (COD 1532198) in space group P6_222."]}, "run_times": {"this_property": ["Our DFT code, r²SCAN single point with density of states (6 atoms, 10×10×10 k-mesh, 19×19×19 k-mesh for the density of states): 15 s on 16 vCPUs (AMD EPYC)."]}}